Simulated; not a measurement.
{"film": "Rh", "face": "Rh(100)", "precursor": "Rh(CH2CHCHCH2)Cp", "co_reactants": ["O2", "H2"], "abbreviations": {"CpH": "cyclopentadiene, C5H6", "Cp": "cyclopentadienyl, C5H5"}, "about": "A calculated cycle of thermal atomic layer deposition (ALD), in growth on one face of the film itself, so it says nothing of nucleation on another material. Its values are calculated, and use a measurement only where they say so. The precursor and the process may never have been tried, and volatility wasn't calculated. * marks an adsorbed species, (g) a gas and (s) a solid. Formulas show which atoms are joined, and no multiple bonds.", "caveat": "In rev-vdW-DF2's tests of this slab with Cl, CO and an adatom, a finer k-mesh than the energies' moved an energy of adsorption by up to 0.01 eV (0.6%), a wider cell (where the site was the same) by 0.007 eV (0.4%), and more held layers by 0.02 eV (1.1%), where the percentages are of those energies' mean size.", "series": ["Thermal ALD on Rh(100) with O2 and then H2, in which the metal's precursor changes", "Thermal ALD on Rh(100) from Rh(CH2CHCHCH2)Cp, in which the co-reactant changes", "Thermal ALD from Rh(CH2CHCHCH2)Cp and O2 and then H2, in which the film or its face changes"], "conditions": "Rh(CH2CHCHCH2)Cp at 10 Pa for 2 s, then O2 at 100 Pa for 10 s, then H2 at 100 Pa for 10 s, each followed by 5 s in vacuum.", "method": {"slab": "The slab was cut from the crystal at rev-vdW-DF2's lattice (a = 3.811 Å), and is 7.6 Å thick, with its lowest 60% of atoms held. In rev-vdW-DF2 its surface energy is 14% above that of the lowest face that was tried, (111).", "dft": "Plane-wave PAW DFT in our DFT code. Each adsorbed fragment and each step was calculated alone on a slab about 11 to 14 Å wide. Learned potentials proposed poses and paths, and rev-vdW-DF2 gave the structures and the adsorbates' harmonic vibrations. r²SCAN+rVV10, optB88-vdW and RPBE are single points on those. optB88-vdW is close kin to rev-vdW-DF2, so their agreement shows little. RPBE has no dispersion, and can leave a molecule unbound on those structures, which acts as a false barrier to its landing, so its kinetics means little for bulky precursors.", "network": "The steps were listed by rule: the loss of each ligand, the scissions of small fragments, chosen transfers of H and of ligands, and the ways to volatile products. A step outside that list may be faster. A metal complex or silane that any of our cycles doses is taken only in the pose in which it lands, even where a step makes it on the face. Some have a form that is lower by 0.2 to about 2 eV, so such a step can be far too slow. A larger ligand breaks down only by the one or two routes that a rough search with the learned potential PET-MAD found easiest, and takes H in one order. That choice matters: for one Ru precursor, adding other cycles' carbon fragments cut the growth 7 to 600 times, and the precursor's own deposition thousands of times.", "rates": "Harmonic transition-state theory, on the adsorbates' own modes less a saddle's lowest, with those under 50 cm⁻¹ raised to that, and ideal gases with their full entropy. There's no tunnelling, and equivalent paths count once. Diffusion and a molecule's landing in its adsorbed state are assumed to have no barrier. An atom joins or leaves a solid, with no barrier, as a bare adatom. On a flat face a lone one usually lies well above the solid, so the last ligand may leave more easily at a real step or island. A metal atom can also do so with one of the face's O, as at a kink, and in a further run with one halogen. Either can give etching, which may or may not be real. Where DFT's layers of a compound film's own elements, or of Al or Zn, gather into islands, atoms also pass straight between those and the solids, which can speed etching as well as growth, though a step's values are a lone adatom's. Other atoms first have to leave theirs.", "simulation": "Our own mean-field rate equations, with 15 sites a nm² and nothing fitted to measurements, ran from the clean face for up to 100 cycles. Residues can go on building up for thousands, so even a growth that isn't marked as still changing may later fall, or stop. By-products never return, one with a metal, Si or B but no C or H leaves no faster than its vapour pressure in that functional allows (where it isn't also a reactant, and the calculated solids and 100 Pa of O2 can make it up; RPBE's is often many powers of ten above the others', and can give false etching), and the face keeps its structure. In a cycle, residues stay on top and block the face, and a solid that their chemical potentials favour is only noted. The precursor was also run by itself, on the steps that all its cycles on this face share, and once more with its metal's carbides, nitrides, oxides and phosphides free to grow and one atomic layer of the film within reach. Any carbon of its own can also become graphite, with no barrier, in a third such run, and in no other. In those three its own O, and its N except on a nitride, are crowded as its other fragments are. No other solid has a surface of its own, so the model can miss the growth of an oxide that ends a real window. The cycles ended sooner only where they repeated exactly, or were very slow to integrate. Any others are marked as still changing if their deposit varied by over 5% plus 0.005 atoms a nm² in the last 30, unless they swing. A swing's mean can depend on the time steps. Bare foreign adatoms that are under 1e-20 a site name no solid, unless the face also holds islands of them, or bare carbon chains.", "crowding": "A fragment's binding weakens as in DFT's layers of it, or of one with the same two or more atoms other than H, and steeply beyond the densest, which a small cell can make too sharp for a large ligand. Any other, and NH3, is raised by the layer's spreading pressure times its van der Waals footprint, and if it's volatile by at most its binding. Any attraction in DFT's layers is left out, unless single atoms gather into islands. A gas with a calculated vapour pressure counts as volatile above 1e-4 Pa, a sharp switch that can itself start or stop the growth. Only this cycle's own layers lend their curves, so another cycle on this face may crowd the same fragment differently. A molecule that may lie on top of the layer takes almost no room, so one that evaporates slowly can pile up past a layer. A metal complex's saddle is raised as its reactants are, and any other by the mean of its two sides. There are no hydrogen bonds between unlike species, so NH3 and H2O are hindered too much. In 5678 of our rev-vdW-DF2 calculations of a fragment or a saddle in a layer of another, made after this rule was chosen, the mean rise was 0.52 eV, and 0.80 eV by this rule, whose mean error was 0.50 eV (77% of the rises' mean size). 40% of those layers were of O, CO, Cl or F, and 75% on pure metals. A full layer can jam, since a step's products need their whole size in it, which can give a false lack of growth. Growth can be very sensitive to those sizes: making one residue 7% smaller cut one cycle's a hundredfold, and giving fragments that differ only in H their own sizes, in place of one, moved some onsets by over 200 K, in several functionals alike. The model also assumes that H crowds only H, that bare metal atoms crowd only each other, that a co-reactant's own O, N, halogen, Si, B, Al or Zn species crowd only each other (but for O beside a halide or oxide precursor), and that all the rest crowd each other. In DFT's layers those groups do crowd each other. The assumption stands in for a real layer's defects and for reactions on top of it, so the groups' amounts can add up to more than a real face holds. One further run has a single group. Where a layer was calculated in two cells, and its lone fragment binds more strongly in the wider one than in the narrower, that gain is left out, as is any smaller repulsion."}, "checks_against_measurements": ["This model missed our pass mark against published processes (70% of each outcome right, and temperatures within 50 K, better than guessing their median and 75% in order). So did an earlier version, whose cases guided its changes. It ran at its own doses, on flat faces, and is fitted to no case, but wasn't built blind to any. Growth counted, self-limited or not, at any temperature that the paper tried, unless one foreign solid stayed favoured. The figures are rev-vdW-DF2's. Its new cases are too few for a pass. Of 6 processes that grew the metal, it grew it in 3, but all of those are just old cases with one more dose. In 6 that grew an oxide or a nitride, it grew no metal, but nothing else either. For 7 precursors, its temperatures of decomposition were a mean 219 K from the published ones (42% of the absolute temperature; +162 K with its sign), or 120 K (23%; +40 K) if their carbon can become graphite, against 85 K for guessing their median. Many of the published ones are only upper bounds, and one is disputed. On the old cases, which are no test of the changes, it grew the metal in 19 of the 24 that did (RPBE in 4, and rev-vdW-DF2 in 2 if every adsorbate crowds every other), and wrongly in 3 of the 11 that didn't. It was off by 78 K (16%; +58 K) in 18 lowest reported temperatures of growth, against 47 K for guessing, and by 267 K (50%; +255 K) in 8 of decomposition, or 126 K (24%; +37 K) with graphite, against 86 K. Temperatures outside 50 to 650 °C count as those ends, and without graphite 9 of the 15 precursors didn't decompose below 650 °C. Most of the processes that grew the metal burn the ligands of Ru, Rh or Ir, and none confirms the model's growth from a chloride, or of a silicide or an aluminide.", "The model also missed our pass mark on published processes for Co, Cu, Ni, Pt, W and four nitrides, with no silicide or aluminide among them. They were listed beforehand, but the model was then changed after runs on closely related cycles, and a few weren't calculated. In rev-vdW-DF2 it grew the metal in 13 of 15 that did (7 if every adsorbate crowds every other, and 4 in RPBE), though two of those were only a Cu precursor's own decomposition. The count stayed at 13 until more of nitrogen's steps were added, which made it 14, but that came after these results had been seen, so the gain is no test. It grew the metal in just 2 of 12 more that had been set aside as poorer tests. It grew a conducting nitride in 2 of 10 that did, and only from 450 °C. Of 28 that gave an oxide, another nitride or nothing, it wrongly grew the conductor in 11 (4 with that crowding), and nothing in 14. With O₂ or O₃ as the only co-reactant, all 12 processes of Co, Cu, Ni and W really gave oxides, but it gave the metal in 7. It was off by a mean 122 K (23% of the absolute temperature; +89 K with its sign) in 11 lowest reported temperatures of growth, most of all on the nitrides, against 79 K for guessing their median. In 11 temperatures of decomposition, many only bounds and none on Cu or Ni, it was off by 264 K (51%; +264 K), or 135 K (26%; +84 K) with graphite, against 66 K. Those figures count as 650 °C the 2 that didn't grow below that, and the 7 that didn't decompose (1 with graphite).", "Against the tabulated enthalpies of 26 whole reactions of 12 precursors (halides, carbonyls and RuO₄), for each molecule of precursor, the mean absolute error was 1.57 eV (47% of the mean size) in rev-vdW-DF2, 1.59 (47%) in r²SCAN+rVV10, 1.94 (57%) in optB88-vdW and 1.76 (52%) in RPBE. Every one was too far uphill in every method, so the methods' spread doesn't show this error. VASP repeated three of them in all but RPBE, and was a further 0.05 to 0.36 eV uphill (2% to 13% of the error). In rev-vdW-DF2, 93 differences between them of over 0.3 eV (5.1 on average) were 15% off, and 95% had the right sign. So rev-vdW-DF2 missed our pass mark (0.5 eV and 15%). For 3 that burn two precursors' ligands, the mean absolute error was 5.53 eV (8.9% of the mean size) in rev-vdW-DF2, 4.46 (7.1%) in r²SCAN+rVV10, 5.67 (9.1%) in optB88-vdW and 4.88 (7.8%) in RPBE. So rev-vdW-DF2 missed our pass mark (the same).", "Against 15 barriers of small molecules on Ru, Rh, Ir and NiAl, derived from measurements (three are those of functionals that match molecular beams, one of them RPBE), the mean absolute error was 0.41 eV (46% of the mean size) in rev-vdW-DF2, 0.50 (55%) in r²SCAN+rVV10, 0.35 (39%) in optB88-vdW and 0.16 (18%) in RPBE. On average rev-vdW-DF2 put the 7 from the gas 0.56 eV (77%) too low, the 5 splittings on the surface 0.29 eV (31%) too low and the 3 recombinations 0.28 eV (22%) too high. In rev-vdW-DF2, 29 differences between them of over 0.2 eV (0.87 on average) were 58% off, and 86% had the right sign. So rev-vdW-DF2 missed our pass mark (0.2 eV and 25%, with differences under 50% off and 85% right in sign). RPBE met it. Trends between faces are barely tested. No measured case had a halogen, a precursor or a large ligand, or was on Mo or a silicide.", "Against 9 binding energies of H, O and small molecules on Ru, Rh and Ir, derived from measurements, the mean absolute error was 0.33 eV (29% of the mean size) in rev-vdW-DF2, 0.49 (43%) in r²SCAN+rVV10, 0.33 (29%) in optB88-vdW and 0.29 (25%) in RPBE. In rev-vdW-DF2, all of them were too strong. RPBE's error is mostly that of NH₃ and two alkanes, which it binds too weakly or not at all. In rev-vdW-DF2, 7 differences between them of over 0.2 eV (0.61 on average) were 25% off, and 100% had the right sign. So rev-vdW-DF2 missed our pass mark (0.2 eV and 25%, with differences under 50% off and 85% right in sign). Trends between faces are barely tested. No measured case had a halogen, a precursor or a large ligand, or was on Mo or a compound."], "this_network": {"fragments": 107, "steps": {"with a saddle": 192, "with no saddle on their lowest proposed path": 1, "with an estimated top": 2}, "layers": 13}, "how_steps_are_given": "Each functional's list is the reaction energy and the barrier (electronic, in eV), and log10 of the rate constant per second at 200, 300 and 400 °C. All are for the bare face, and count from reactants that lie apart, so crowding changes them. A rate is the constant times each reactant's coverage, and a landing's is for one site at its dose's pressure. The bonds and the prefactor are rev-vdW-DF2's, and the prefactor goes with the electronic barrier at 300 °C. The lists of fastest steps rank only scissions, chosen transfers and desorption, and not additions or most other reverse steps, which may be faster.", "cycle": {"simulation": "rev-vdW-DF2's at 250 °C", "outcome": "self-limited growth", "its last cycle's balance for each Rh atom, to two figures, without traces but with side reactions, which an endless supply of gas can make huge": "Rh(CH2CHCHCH2)Cp(g) + 2.2 H2(g) + 9.2 O2(g) → Rh(s) + 0.62 CH2CHCHCH2(g) + 6.4 CO2(g) + 5.8 H2O(g)", "route": "One closed route along that cycle's net flows, for one unit of Rh. Others run beside it, so its net reaction needn't be the balance. On balance this route takes up no H2.", "net": {"reaction": "Rh(CH2CHCHCH2)Cp(g) + 47/4 O2(g) → Rh(s) + 9 CO2(g) + 11/2 H2O(g)", "electronic energy, and free energy at 200, 300 and 400 °C with each gas at 1 bar, in eV": {"rev-vdW-DF2": [-50.04, -50.6, -50.79, -50.99], "r²SCAN+rVV10": [-49.57, -50.13, -50.32, -50.52], "optB88-vdW": [-50.1, -50.65, -50.85, -51.04], "RPBE": [-49.09, -49.64, -49.83, -50.03]}, "agreement": "The functionals agree on the sign at 300 °C, where they differ by up to 1.02 eV, or 2% of its mean size.", "by_other_methods": {"about": "Enthalpy at 298 K, partly from measurement. The gases and the solid's free atoms are in each method, in Gaussians, with rev-vdW-DF2's vibrations. The atoms condense by their elements' measured enthalpies of sublimation (CRC Handbook, 2000), and a compound forms from its elements in rev-vdW-DF2. It has no spin–orbit coupling, whose lowering of a heavy atom would put deposition further downhill. No rate or simulation uses it. Against the tabulated enthalpies of 12 reductions of gaseous halides and oxides by H₂, the mean absolute error was 0.46 eV (20% of the mean size) in ωB97M-V, 0.55 (23%) in ωB97M(2) and 0.35 (15%) in CCSD(T). So ωB97M-V missed our pass mark (0.5 eV and 15%). On the 26 reactions by which the slabs' methods were checked, the mean absolute error was 0.72 eV (21% of the mean size) in ωB97M-V, 0.85 (25%) in ωB97M(2) and 0.32 (9.4%) in CCSD(T). On the 3 that burn ligands, the mean absolute error was 1.68 eV (2.7% of the mean size) in ωB97M-V, 1.68 (2.7%) in ωB97M(2) and 0.32 (2.1%) in CCSD(T) (on the 1 that gave a value). No scored case had Rh or Ir.", "enthalpy_at_25_°C_eV": {"CCSD(T)": -52.83, "ωB97M-V": -52.35, "ωB97M(2)": -51.94}}}, "doses": [{"dose": "Rh(CH2CHCHCH2)Cp", "sum": "Rh(CH2CHCHCH2)Cp(g) → Rh(s) + CCHCHCHC* + 3 H2(g) + 2 CHC*", "steps": [{"step": "Rh(CH2CHCHCH2)Cp(g) → Rh(CH2CHCHCH2)(Cp)*", "rev-vdW-DF2": [-3.98, 0.0, 3.7, 3.7, 3.7], "r²SCAN+rVV10": [-4.63, 0.0, 3.7, 3.7, 3.7], "optB88-vdW": [-3.82, 0.0, 3.7, 3.7, 3.7], "RPBE": [-1.25, 0.0, 3.7, 3.7, 3.7]}, {"step": "Rh(CH2CHCHCH2)(Cp)* → Rh(cyclo[CCHCHCHCH])(CH2CHCHCH2)* + H*", "rev-vdW-DF2": [-0.65, 0.47, 8.6, 9.3, 9.9], "r²SCAN+rVV10": [-0.67, 0.42, 9.1, 9.8, 10.2], "optB88-vdW": [-0.7, 0.51, 8.1, 8.9, 9.5], "RPBE": [-0.8, 0.52, 8.1, 8.9, 9.5], "bonds_at_the_saddle": "C–H 1.54 Å", "log10_prefactor": 13.5}, {"step": "Rh(cyclo[CCHCHCHCH])(CH2CHCHCH2)* → Rh(CH2CHCHCH2)* + cyclo[CCHCHCHCH]*", "rev-vdW-DF2": [0.72, 0.82, 3.9, 5.4, 6.5], "r²SCAN+rVV10": [0.73, 0.81, 4.0, 5.5, 6.5], "optB88-vdW": [0.68, 0.83, 3.8, 5.3, 6.4], "RPBE": [0.62, 0.79, 4.2, 5.7, 6.7], "bonds_at_the_saddle": "Rh–C 2.96 Å", "log10_prefactor": 12.6}, {"step": "Rh(CH2CHCHCH2)* → Rh(CH2CHCHCH)* + H*", "rev-vdW-DF2": [-0.05, 0.46, 9.4, 10.1, 10.5], "r²SCAN+rVV10": [-0.14, 0.42, 9.9, 10.4, 10.8], "optB88-vdW": [0.05, 0.55, 8.5, 9.3, 9.8], "RPBE": [0.14, 0.6, 8.0, 8.8, 9.5], "bonds_at_the_saddle": "C–H 1.63 Å", "log10_prefactor": 14.1}, {"step": "cyclo[CCHCHCHCH]* → cyclo[CCCHCHCH]* + H*", "rev-vdW-DF2": [0.1, 0.6, 7.9, 8.9, 9.5], "r²SCAN+rVV10": [0.03, 0.58, 8.0, 9.0, 9.6], "optB88-vdW": [0.14, 0.66, 7.3, 8.3, 9.1], "RPBE": [0.1, 0.61, 7.8, 8.7, 9.4], "bonds_at_the_saddle": "C–H 1.64 Å", "log10_prefactor": 14.1}, {"step": "Rh(CH2CHCHCH)* → Rh* + CH2CHCHCH*", "rev-vdW-DF2": [-0.07, 0.3, 9.1, 9.7, 10.1], "r²SCAN+rVV10": [-0.06, 0.28, 9.3, 9.9, 10.2], "optB88-vdW": [-0.11, 0.3, 9.2, 9.7, 10.1], "RPBE": [-0.01, 0.44, 7.7, 8.5, 9.1], "bonds_at_the_saddle": "Rh–C 3.21 Å", "log10_prefactor": 12.4}, {"step": "cyclo[CCCHCHCH]* → CCHCHCHC*", "rev-vdW-DF2": [-0.73, 0.91, 4.8, 6.5, 7.7], "r²SCAN+rVV10": [-0.91, 0.99, 4.0, 5.8, 7.1], "optB88-vdW": [-0.63, 0.83, 5.7, 7.2, 8.3], "RPBE": [-0.59, 0.69, 7.2, 8.4, 9.3], "bonds_at_the_saddle": "C–C 2.07 Å", "log10_prefactor": 14.5}, {"step": "CH2CHCHCH* → CH2CHCCH* + H*", "rev-vdW-DF2": [-0.34, 0.28, 11.5, 11.7, 12.0], "r²SCAN+rVV10": [-0.44, 0.25, 11.8, 12.0, 12.2], "optB88-vdW": [-0.25, 0.38, 10.4, 10.9, 11.2], "RPBE": [-0.21, 0.38, 10.4, 10.8, 11.2], "bonds_at_the_saddle": "C–H 1.54 Å", "log10_prefactor": 14.2}, {"step": "CH2CHCCH* → CHCHCCH* + H*", "rev-vdW-DF2": [-0.12, 0.36, 10.2, 10.7, 11.1], "r²SCAN+rVV10": [-0.18, 0.34, 10.4, 10.9, 11.2], "optB88-vdW": [-0.07, 0.43, 9.5, 10.2, 10.6], "RPBE": [-0.03, 0.44, 9.4, 10.1, 10.5], "bonds_at_the_saddle": "C–H 1.62 Å", "log10_prefactor": 13.9}, {"step": "CHCHCCH* → CHCCHC* + H*", "rev-vdW-DF2": [0.1, 0.7, 6.9, 8.0, 8.8], "r²SCAN+rVV10": [0.03, 0.67, 7.2, 8.3, 9.1], "optB88-vdW": [0.21, 0.79, 6.0, 7.3, 8.2], "RPBE": [0.15, 0.74, 6.5, 7.7, 8.5], "bonds_at_the_saddle": "C–H 1.58 Å", "log10_prefactor": 14.2}, {"step": "CHCCHC* → 2 CHC*", "rev-vdW-DF2": [-0.22, 0.94, 4.0, 5.7, 6.9], "r²SCAN+rVV10": [-0.35, 0.91, 4.3, 5.9, 7.1], "optB88-vdW": [-0.22, 0.99, 3.4, 5.2, 6.5], "RPBE": [-0.23, 0.96, 3.8, 5.5, 6.7], "bonds_at_the_saddle": "C–C 1.91 Å", "log10_prefactor": 13.9}, {"step": "2 H* → H2*, with no saddle by assumption", "times": "3", "note": "Many starts of H2* fell apart as they relaxed on the learned potential PET-MAD, so the simulation lets it split and rejoin with no saddle, beside any path that has one. DFT didn't test that.", "reaction_energy_eV": {"rev-vdW-DF2": 0.99, "r²SCAN+rVV10": 1.2, "optB88-vdW": 0.89, "RPBE": 0.8}}, {"step": "H2* → H2(g)", "times": "3", "rev-vdW-DF2": [0.05, 0.05, 11.3, 11.2, 11.2], "r²SCAN+rVV10": [0.08, 0.08, 11.0, 11.0, 11.0], "optB88-vdW": [0.07, 0.07, 11.1, 11.1, 11.1], "RPBE": [-0.05, 0.0, 12.4, 12.1, 11.9], "log10_prefactor": 11.7}, {"step": "Rh* → Rh(s)", "reaction_energy_eV": {"rev-vdW-DF2": -0.83, "r²SCAN+rVV10": -0.84, "optB88-vdW": -0.76, "RPBE": -0.67}}]}, {"dose": "O2", "sum": "CCHCHCHC* + 47/4 O2(g) + 2 CHC* → 9 CO2(g) + 5/2 H2O(g) + 3 O*", "steps": [{"step": "O2(g) → O2*", "times": "47/4", "rev-vdW-DF2": [-1.94, 0.0, 5.2, 5.1, 5.1], "r²SCAN+rVV10": [-1.91, 0.0, 5.2, 5.1, 5.1], "optB88-vdW": [-1.97, 0.0, 5.2, 5.1, 5.1], "RPBE": [-1.27, 0.0, 5.2, 5.1, 5.1]}, {"step": "O2* → 2 O*, with no saddle by assumption", "times": "47/4", "note": "Many starts of O2* fell apart as they relaxed on the learned potential PET-MAD, so the simulation lets it split and rejoin with no saddle, beside any path that has one. DFT didn't test that.", "reaction_energy_eV": {"rev-vdW-DF2": -2.43, "r²SCAN+rVV10": -2.73, "optB88-vdW": -2.43, "RPBE": -2.09}}, {"step": "CCHCHCHC* + O* → CCHCHCHCO*", "rev-vdW-DF2": [0.11, 1.05, 0.9, 2.9, 4.2], "r²SCAN+rVV10": [0.23, 1.32, -2.0, 0.5, 2.2], "optB88-vdW": [0.08, 0.93, 2.2, 3.9, 5.2], "RPBE": [-0.01, 0.81, 3.5, 5.0, 6.1], "bonds_at_the_saddle": "C–O 2.04 Å", "log10_prefactor": 12.1}, {"step": "CCHCHCHCO* → CHCHCHC* + CO*", "rev-vdW-DF2": [-0.7, 0.38, 9.7, 10.4, 10.9], "r²SCAN+rVV10": [-0.71, 0.44, 9.1, 9.9, 10.5], "optB88-vdW": [-0.71, 0.38, 9.7, 10.4, 10.9], "RPBE": [-0.93, 0.15, 12.3, 12.5, 12.7], "bonds_at_the_saddle": "C–C 1.77 Å", "log10_prefactor": 13.8}, {"step": "CHCHCHC* → CCHCHC* + H*", "rev-vdW-DF2": [-0.41, 0.32, 11.2, 11.6, 12.0], "r²SCAN+rVV10": [-0.52, 0.28, 11.6, 12.0, 12.2], "optB88-vdW": [-0.32, 0.41, 10.3, 10.8, 11.3], "RPBE": [-0.34, 0.38, 10.6, 11.1, 11.5], "bonds_at_the_saddle": "C–H 1.48 Å", "log10_prefactor": 14.4}, {"step": "CCHCHC* → CHCHC* + C*", "rev-vdW-DF2": [0.09, 1.32, -0.6, 1.8, 3.5], "r²SCAN+rVV10": [-0.02, 1.3, -0.4, 1.9, 3.6], "optB88-vdW": [0.11, 1.35, -0.9, 1.6, 3.3], "RPBE": [0.13, 1.38, -1.2, 1.3, 3.0], "bonds_at_the_saddle": "C–C 1.78 Å", "log10_prefactor": 13.4}, {"step": "CHCHC* → C2H2* + C*", "rev-vdW-DF2": [-1.18, 0.28, 10.6, 11.0, 11.3], "r²SCAN+rVV10": [-1.29, 0.26, 10.9, 11.2, 11.5], "optB88-vdW": [-1.09, 0.41, 9.1, 9.8, 10.3], "RPBE": [-1.07, 0.4, 9.3, 10.0, 10.4], "bonds_at_the_saddle": "C–C 1.74 Å", "log10_prefactor": 13.5}, {"step": "C2H2* → CHC* + H*", "rev-vdW-DF2": [0.09, 0.79, 6.3, 7.5, 8.4], "r²SCAN+rVV10": [-0.01, 0.75, 6.7, 7.9, 8.7], "optB88-vdW": [0.17, 0.86, 5.4, 6.9, 7.9], "RPBE": [0.16, 0.84, 5.7, 7.1, 8.1], "bonds_at_the_saddle": "C–H 1.54 Å", "log10_prefactor": 14.5}, {"step": "CHC* + O* → C2* + OH*", "times": "3", "rev-vdW-DF2": [0.81, 1.2, 0.8, 2.8, 4.2], "r²SCAN+rVV10": [0.76, 1.28, -0.1, 2.1, 3.6], "optB88-vdW": [0.76, 1.23, 0.5, 2.5, 4.0], "RPBE": [0.73, 1.21, 0.7, 2.7, 4.2], "bonds_at_the_saddle": "C–H 1.35 Å, H–O 1.28 Å", "log10_prefactor": 13.4}, {"step": "C2* + O* → CCO*", "times": "3", "rev-vdW-DF2": [-1.03, 1.5, -3.6, -0.9, 1.0], "r²SCAN+rVV10": [-0.8, 1.73, -6.1, -2.9, -0.7], "optB88-vdW": [-1.02, 1.52, -3.9, -1.1, 0.8], "RPBE": [-1.4, 1.43, -2.9, -0.3, 1.6], "bonds_at_the_saddle": "C–O 1.90 Å", "log10_prefactor": 12.3}, {"step": "CCO* → CO* + C*", "times": "3", "rev-vdW-DF2": [-1.09, 0.42, 8.6, 9.3, 9.8], "r²SCAN+rVV10": [-1.26, 0.38, 9.1, 9.7, 10.1], "optB88-vdW": [-1.02, 0.51, 7.6, 8.5, 9.1], "RPBE": [-0.99, 0.48, 8.0, 8.8, 9.4], "bonds_at_the_saddle": "C–C 1.69 Å", "log10_prefactor": 13.0}, {"step": "2 OH* → H2O* + O*", "times": "5/2", "rev-vdW-DF2": [0.34, 0.34, 9.6, 10.1, 10.4], "r²SCAN+rVV10": [0.41, 0.41, 8.8, 9.4, 9.9], "optB88-vdW": [0.37, 0.37, 9.5, 10.0, 10.3], "RPBE": [0.29, 0.29, 9.6, 10.1, 10.4], "bonds_at_the_saddle": "O–H 1.03 Å, H–O 1.56 Å", "log10_prefactor": 13.1}, {"step": "H2O* → H2O(g)", "times": "5/2", "rev-vdW-DF2": [0.52, 0.52, 9.7, 10.5, 11.0], "r²SCAN+rVV10": [0.65, 0.65, 8.3, 9.3, 10.0], "optB88-vdW": [0.53, 0.53, 9.6, 10.4, 10.9], "RPBE": [0.12, 0.12, 13.0, 13.1, 13.1], "log10_prefactor": 15.0}, {"step": "C* + O* → CO*", "times": "5", "rev-vdW-DF2": [-0.24, 1.76, -6.1, -2.8, -0.5], "r²SCAN+rVV10": [-0.05, 1.95, -8.1, -4.5, -2.0], "optB88-vdW": [-0.37, 1.76, -6.1, -2.8, -0.5], "RPBE": [-0.64, 1.67, -5.1, -2.0, 0.2], "bonds_at_the_saddle": "C–O 1.87 Å", "log10_prefactor": 12.6}, {"step": "CO* + O* → CO2*", "times": "9", "rev-vdW-DF2": [0.68, 0.94, 2.1, 3.9, 5.1], "r²SCAN+rVV10": [0.67, 1.07, 0.8, 2.8, 4.1], "optB88-vdW": [0.71, 0.95, 2.0, 3.8, 5.0], "RPBE": [0.76, 0.96, 2.0, 3.7, 5.0], "bonds_at_the_saddle": "O–C 1.75 Å", "log10_prefactor": 12.1}, {"step": "CO2* → CO2(g)", "times": "9", "rev-vdW-DF2": [0.43, 0.43, 11.8, 12.6, 13.1], "r²SCAN+rVV10": [0.75, 0.75, 8.4, 9.8, 10.7], "optB88-vdW": [0.4, 0.4, 12.2, 12.9, 13.1], "RPBE": [-0.47, 0.0, 13.0, 13.1, 13.1], "log10_prefactor": 16.4}, {"step": "H* + O* → OH*", "times": "2", "rev-vdW-DF2": [-0.03, 0.83, 4.2, 5.7, 6.7], "r²SCAN+rVV10": [0.03, 0.97, 2.7, 4.4, 5.6], "optB88-vdW": [-0.06, 0.85, 3.9, 5.5, 6.5], "RPBE": [-0.17, 0.78, 4.7, 6.1, 7.1], "bonds_at_the_saddle": "O–H 1.44 Å", "log10_prefactor": 13.0}]}, {"dose": "H2", "sum": "3 H2(g) + 3 O* → 3 H2O(g)", "steps": [{"step": "H2(g) → H2*", "times": "3", "rev-vdW-DF2": [-0.05, 0.0, 5.8, 5.7, 5.7], "r²SCAN+rVV10": [-0.08, 0.0, 5.8, 5.7, 5.7], "optB88-vdW": [-0.07, 0.0, 5.8, 5.7, 5.7], "RPBE": [0.05, 0.05, 5.8, 5.7, 5.7]}, {"step": "H2* → 2 H*, with no saddle by assumption", "times": "3", "note": "Many starts of H2* fell apart as they relaxed on the learned potential PET-MAD, so the simulation lets it split and rejoin with no saddle, beside any path that has one. DFT didn't test that.", "reaction_energy_eV": {"rev-vdW-DF2": -0.99, "r²SCAN+rVV10": -1.2, "optB88-vdW": -0.89, "RPBE": -0.8}}, {"step": "H* + O* → OH*", "times": "6", "values": "as above"}, {"step": "2 OH* → H2O* + O*", "times": "3", "values": "as above"}, {"step": "H2O* → H2O(g)", "times": "3", "values": "as above"}]}]}, "competing_reactions": {"fastest_steps_of_each_reactant_and_ligand": {"Rh(CH2CHCHCH2)(Cp)*": [{"step": "Rh(CH2CHCHCH2)(Cp)* → Rh(cyclo[CCHCHCHCH])(CH2CHCHCH2)* + H*", "values": "as above"}, {"step": "Rh(CH2CHCHCH2)(Cp)* → Rh(CH2CHCHCH)(Cp)* + H*", "rev-vdW-DF2": [-0.36, 0.69, 6.1, 7.3, 8.2], "r²SCAN+rVV10": [-0.4, 0.7, 6.1, 7.3, 8.2], "optB88-vdW": [-0.32, 0.72, 5.8, 7.1, 8.0], "RPBE": [-0.17, 0.61, 7.0, 8.0, 8.8], "bonds_at_the_saddle": "C–H 1.57 Å", "log10_prefactor": 13.4}, {"step": "Rh(CH2CHCHCH2)(Cp)* → Rh(Cp)* + CH2CHCHCH2*", "rev-vdW-DF2": [-0.45, 0.67, 5.8, 7.0, 7.9], "r²SCAN+rVV10": [-0.36, 0.67, 5.7, 7.0, 7.9], "optB88-vdW": [-0.63, 0.65, 6.0, 7.2, 8.1], "RPBE": [-1.22, 0.6, 6.6, 7.7, 8.5], "bonds_at_the_saddle": "Rh–C 3.08 Å", "log10_prefactor": 12.9}, {"step": "Rh(CH2CHCHCH2)(Cp)* → Rh(CH2CHCHCH2)Cp(g)", "rev-vdW-DF2": [3.98, 3.98, -25.3, -17.7, -12.4], "r²SCAN+rVV10": [4.63, 4.63, -32.2, -23.4, -17.3], "optB88-vdW": [3.82, 3.82, -23.6, -16.3, -11.2], "RPBE": [1.25, 1.25, 3.8, 6.3, 8.0], "log10_prefactor": 17.3}], "O2*": [{"step": "O2* → 2 O*", "rev-vdW-DF2": [-2.43, 0.05, 12.0, 12.1, 12.1], "r²SCAN+rVV10": [-2.73, 0.03, 12.1, 12.2, 12.2], "optB88-vdW": [-2.43, 0.04, 12.0, 12.1, 12.1], "RPBE": [-2.09, 0.08, 11.7, 11.8, 11.9], "bonds_at_the_saddle": "O–O 1.38 Å", "log10_prefactor": 12.5}, {"step": "O2* → O2(g)", "rev-vdW-DF2": [1.94, 1.94, -3.6, -0.2, 2.2], "r²SCAN+rVV10": [1.91, 1.91, -3.3, 0.1, 2.5], "optB88-vdW": [1.97, 1.97, -4.0, -0.4, 2.0], "RPBE": [1.27, 1.27, 3.4, 5.7, 7.2], "log10_prefactor": 16.9}], "H2*": [{"step": "H2* → 2 H*", "note": "Its lowest proposed path had no saddle. Any further barrier is the height of a pose on that path over the lowest one.", "rev-vdW-DF2": [-0.99, 0.01, 12.6, 12.7, 12.8], "r²SCAN+rVV10": [-1.2, 0.03, 12.4, 12.5, 12.6], "optB88-vdW": [-0.89, 0.01, 12.6, 12.7, 12.8], "RPBE": [-0.8, 0.0, 13.0, 13.1, 13.1], "log10_prefactor": 12.8}, {"step": "H2* → H2(g)", "values": "as above"}], "CH2CHCHCH2*": [{"step": "CH2CHCHCH2* → CH2CHCHCH* + H*", "rev-vdW-DF2": [0.01, 0.51, 8.5, 9.3, 9.8], "r²SCAN+rVV10": [-0.07, 0.48, 8.9, 9.5, 10.0], "optB88-vdW": [0.09, 0.6, 7.5, 8.4, 9.1], "RPBE": [0.16, 0.65, 7.1, 8.0, 8.7], "bonds_at_the_saddle": "C–H 1.62 Å", "log10_prefactor": 13.7}, {"step": "CH2CHCHCH2* + O* → CH2CHCHCH* + OH*", "rev-vdW-DF2": [-0.02, 1.11, 2.0, 3.7, 4.9], "r²SCAN+rVV10": [-0.04, 1.17, 1.3, 3.2, 4.5], "optB88-vdW": [0.03, 1.22, 0.8, 2.7, 4.1], "RPBE": [-0.02, 1.23, 0.7, 2.7, 4.1], "bonds_at_the_saddle": "C–H 1.44 Å, H–O 1.17 Å", "log10_prefactor": 13.5}, {"step": "CH2CHCHCH2* → CH2CHCHCH2(g)", "rev-vdW-DF2": [2.72, 2.72, -10.7, -5.7, -2.3], "r²SCAN+rVV10": [3.12, 3.12, -15.0, -9.3, -5.3], "optB88-vdW": [2.64, 2.64, -9.8, -5.0, -1.7], "RPBE": [1.38, 1.38, 3.5, 6.0, 7.7], "log10_prefactor": 18.2}], "(Cp)*": [{"step": "(Cp)* → CHCHCHCHCH*", "rev-vdW-DF2": [0.54, 1.02, 2.1, 3.9, 5.2], "r²SCAN+rVV10": [0.43, 1.01, 2.1, 3.9, 5.2], "optB88-vdW": [0.61, 1.06, 1.7, 3.6, 4.9], "RPBE": [0.67, 1.07, 1.6, 3.5, 4.8], "bonds_at_the_saddle": "C–C 2.03 Å", "log10_prefactor": 12.8}, {"step": "(Cp)* → cyclo[CCHCHCHCH]* + H*", "rev-vdW-DF2": [0.83, 1.32, 0.3, 2.5, 4.1], "r²SCAN+rVV10": [0.79, 1.3, 0.5, 2.7, 4.2], "optB88-vdW": [0.85, 1.41, -0.7, 1.7, 3.4], "RPBE": [0.87, 1.39, -0.4, 1.9, 3.6], "bonds_at_the_saddle": "C–H 1.68 Å", "log10_prefactor": 14.1}, {"step": "(Cp)* + O* → cyclo[CCHCHCHCH]* + OH*", "rev-vdW-DF2": [0.8, 1.25, -0.3, 1.9, 3.4], "r²SCAN+rVV10": [0.82, 1.32, -1.0, 1.3, 2.9], "optB88-vdW": [0.79, 1.29, -0.7, 1.5, 3.1], "RPBE": [0.7, 1.26, -0.3, 1.8, 3.4], "bonds_at_the_saddle": "C–H 1.62 Å, H–O 1.08 Å", "log10_prefactor": 12.9}]}, "the_precursor_alone": {"about": "One dose and purge of the precursor on the clean face at 400 °C, in rev-vdW-DF2's simulation.", "gases_given_off_less_taken_up_per_nm2": {"H2(g)": 6.8, "Rh(CH2CHCHCH2)Cp(g)": -1.7, "CH2CHCHCH2(g)": 0.18, "C2H2(g)": 0.085}, "left_on_each_nm2": {"C*": 8.2, "CCHCHCHC*": 1.2}, "one_of_its_routes": "Rh(CH2CHCHCH2)Cp(g) → Rh(s) + CCHCHCHC* + 4 H2(g) + 4 C*", "steps": [{"step": "Rh(CH2CHCHCH2)Cp(g) → Rh(CH2CHCHCH2)(Cp)*", "values": "as above"}, {"step": "Rh(CH2CHCHCH2)(Cp)* → Rh(cyclo[CCHCHCHCH])(CH2CHCHCH2)* + H*", "values": "as above"}, {"step": "Rh(cyclo[CCHCHCHCH])(CH2CHCHCH2)* → Rh(CH2CHCHCH2)* + cyclo[CCHCHCHCH]*", "values": "as above"}, {"step": "Rh(CH2CHCHCH2)* → Rh(CH2CHCHCH)* + H*", "values": "as above"}, {"step": "cyclo[CCHCHCHCH]* → cyclo[CCCHCHCH]* + H*", "values": "as above"}, {"step": "Rh(CH2CHCHCH)* → Rh* + CH2CHCHCH*", "values": "as above"}, {"step": "cyclo[CCCHCHCH]* → CCHCHCHC*", "values": "as above"}, {"step": "CH2CHCHCH* → CH2CHCCH* + H*", "values": "as above"}, {"step": "CH2CHCCH* → CHCHCCH* + H*", "values": "as above"}, {"step": "CHCHCCH* → CHCCHC* + H*", "values": "as above"}, {"step": "CHCCHC* → CHCCH* + C*", "rev-vdW-DF2": [-0.34, 0.83, 4.8, 6.3, 7.3], "r²SCAN+rVV10": [-0.46, 0.79, 5.1, 6.6, 7.6], "optB88-vdW": [-0.3, 0.9, 4.0, 5.6, 6.8], "RPBE": [-0.29, 0.9, 4.0, 5.6, 6.8], "bonds_at_the_saddle": "C–C 1.89 Å", "log10_prefactor": 13.5}, {"step": "CHCCH* → CHC* + CH*", "rev-vdW-DF2": [-0.73, 0.86, 4.3, 5.8, 6.9], "r²SCAN+rVV10": [-0.85, 0.86, 4.3, 5.8, 6.9], "optB88-vdW": [-0.63, 0.95, 3.4, 5.1, 6.3], "RPBE": [-0.68, 0.93, 3.6, 5.2, 6.4], "bonds_at_the_saddle": "C–C 1.79 Å", "log10_prefactor": 13.4}, {"step": "CHC* → CH* + C*", "rev-vdW-DF2": [-0.84, 1.13, 1.2, 3.2, 4.6], "r²SCAN+rVV10": [-0.97, 1.11, 1.4, 3.4, 4.8], "optB88-vdW": [-0.72, 1.21, 0.3, 2.5, 4.0], "RPBE": [-0.74, 1.21, 0.4, 2.5, 4.1], "bonds_at_the_saddle": "C–C 1.92 Å", "log10_prefactor": 13.1}, {"step": "CH* → C* + H*", "times": "2", "rev-vdW-DF2": [-0.2, 0.64, 7.6, 8.6, 9.3], "r²SCAN+rVV10": [-0.31, 0.61, 8.0, 9.0, 9.6], "optB88-vdW": [-0.14, 0.74, 6.7, 7.8, 8.7], "RPBE": [-0.11, 0.73, 6.7, 7.9, 8.7], "bonds_at_the_saddle": "C–H 1.39 Å", "log10_prefactor": 14.3}, {"step": "2 H* → H2*, with no saddle by assumption", "times": "4", "values": "as above"}, {"step": "H2* → H2(g)", "times": "4", "values": "as above"}, {"step": "Rh* → Rh(s)", "values": "as above"}]}, "by_thermodynamics": {"about": "Each reactant's most favourable overall reaction by itself or with the film, whatever its rate, among the calculated solids and this network's gases, by rev-vdW-DF2's free energy at 300 °C.", "Rh(CH2CHCHCH2)Cp": {"reaction": "Rh(CH2CHCHCH2)Cp(g) → Rh(s) + 25/4 C(s) + 11/4 CH4(g)", "electronic energy, and free energy at 200, 300 and 400 °C with each gas at 1 bar, in eV": {"rev-vdW-DF2": [-4.74, -5.7, -5.88, -6.05], "r²SCAN+rVV10": [-4.87, -5.83, -6.01, -6.18], "optB88-vdW": [-4.88, -5.84, -6.02, -6.19], "RPBE": [-3.77, -4.73, -4.91, -5.08]}, "agreement": "The functionals agree on the sign at 300 °C, where they differ by up to 1.11 eV, or 19% of its mean size."}, "O2": {"reaction": "Rh(s) + O2(g) → RhO2(s)", "electronic energy, and free energy at 200, 300 and 400 °C with each gas at 1 bar, in eV": {"rev-vdW-DF2": [-2.83, -1.84, -1.65, -1.45], "r²SCAN+rVV10": [-3.03, -2.04, -1.85, -1.66], "optB88-vdW": [-3.05, -2.07, -1.87, -1.68], "RPBE": [-1.83, -0.85, -0.65, -0.46]}, "agreement": "The functionals agree on the sign at 300 °C, where they differ by up to 1.22 eV, or 81% of its mean size."}, "H2": "none"}, "decomposition_in_the_gas": {"method": "Single points in Gaussian bases in our DFT code, on PBE0-D3(BJ) structures, for the single steps that a search with the learned potential OrbMol-v2 found likeliest. Saddles have transition-state theory's rates, and bonds that break without one a ceiling, from rejoining at every collision. The rates are for 10 Pa of the vapour in 100 Pa of N2, and are forward ones alone, so less is lost where the products rejoin. Surfaces, chains and routes of several steps aren't counted, and can be far faster. Against 5 measured rates of silanes' and aluminium alkyls' eliminations at high pressure, the rates were off by a mean factor of 18.1 in ωB97M-V, 19.8 in PBE0-D3(BJ) and 86.0 in r²SCAN-D4. As free-energy barriers, in ωB97M-V, 8 differences between them of over 0.2 eV (0.68 on average) were 29% off, and 100% had the right sign. So ωB97M-V missed our pass mark (tenfold, with differences under 50% off and 85% right in sign). No transition metal's rate was checked, nor the slowing at low pressure. These rates aren't in the simulation.", "Rh(CH2CHCHCH2)Cp": {"fastest_at_400_°C": "Rh(CH2CHCHCH2)Cp → RhCp + CH2CHCHCH2", "doubts": ["Some of these results are doubtful; see the notes after them."], "log10 of a ceiling on the calculated channels' forward rate per second at 200, 300 and 400 °C": {"ωB97M-V": [-13.3, -7.4, -3.3], "PBE0-D3(BJ)": [-15.5, -9.2, -4.9], "r²SCAN-D4": [-17.8, -11.2, -6.5], "ωB97M(2)": [-20.0, -13.0, -8.1], "CCSD(T)": [-18.4, -11.7, -6.9]}, "notes_on_the_results": {"doubts": ["The fastest channel, Rh(CH2CHCHCH2)Cp → RhCp + CH2CHCHCH2, needs a change of spin, so its real rate may be lower by many powers of ten.", "ωB97M-V's energy of Rh(CH2CHCHCH2)Cp → RhCp + CH2CHCHCH2 is 47 kJ/mol below CCSD(T)'s 361 (both electronic), so the main value is unsure."]}}, "O2": {"fastest_at_400_°C": "O2 → 2 O", "log10 of a ceiling on the calculated channels' forward rate per second at 200, 300 and 400 °C": {"ωB97M-V": [-48.3, -38.7, -32.0], "PBE0-D3(BJ)": [-49.1, -39.4, -32.5], "r²SCAN-D4": [-51.4, -41.2, -34.1], "ωB97M(2)": [-47.9, -38.4, -31.7], "CCSD(T)": [-45.8, -36.6, -30.2]}}, "H2": {"fastest_at_400_°C": "H2 → 2 H", "log10 of a ceiling on the calculated channels' forward rate per second at 200, 300 and 400 °C": {"ωB97M-V": [-39.8, -31.6, -25.8], "PBE0-D3(BJ)": [-38.0, -30.1, -24.5], "r²SCAN-D4": [-39.4, -31.3, -25.6], "ωB97M(2)": [-39.8, -31.6, -25.8], "CCSD(T)": [-40.2, -31.9, -26.1]}}}}, "simulated_growth": {"about": "Simulated every 25 °C. Growth is the metal's atoms a nm² in the last cycle, and counts from 0.15. It's unlimited, as in chemical vapour deposition, if it's over 30 or if a dose of the precursor by itself still deposits over a quarter as much after 200 to 1,900 s of it, on the shared steps, which lack any traps or routes that this cycle's add. That deposit may then still be changing, by tenfold or more. What one reactant deposits otherwise is named at about that share, and etching is a net loss of the metal. Such rates assume an endless supply of gas. Self-limited growth needn't be saturated, since the cycle may clear the residues that stop a reactant by itself. A window is where growth is self-limited, the metal's share of the deposit is within 9 at.% of the film's, the precursor doesn't go on depositing with its residues, and no foreign solid is named. One is named only if it's favoured at the end of every dose (in unlimited growth, of the precursor's), among the elements and the incomplete set of compounds, nearly all binary, that were calculated. The face also has to hold over one atom a nm² of each of its foreign elements, even if only in whole ligands, so a solid may be favoured within a window too. Of several, the one that gains most for each of its atoms is named, though another may be more stable. Where the cycles swing, and no solid passes that test in all of them, one that passes it in over half of them is named. All four functionals put every checked deposition from a halide, a carbonyl or RuO4 too far uphill, by about half of its enthalpy's mean size, so a lack of growth, or etching, may be false even where they agree.", "doubt": "As the precursor lands, a ligand already lets go of much of its hold on the metal, so its binding includes that, and its first barriers aren't those of the whole molecule. Whether a search finds such a form is partly chance, and can make similar precursors' binding differ by over 2 eV. The precursor's carbon has no sink in the model's main runs, so any that stays shuts the face, and limits the growth by assumption. A lack of deposition by the precursor alone, or a window's upper end, is therefore no sign that it's stable. In the other limit, if its carbon can also become graphite with no barrier, which may be too easy, the precursor alone first goes on depositing at 275 °C in rev-vdW-DF2. Only bare C atoms and chains become graphite, so any other fragments can jam the face, and delay that by over 100 K. RhO2 leaves as fast as its vapour pressure in the model allows at 350 to 425 °C in RPBE. That rate is an upper bound, and the pressure can be several powers of ten off, so any etching, onset or end of growth there is unsure. Up to 400 °C the film is etched as RhO2 in only some functionals (400 °C in RPBE), so that may be their error. At 400 °C that gas's vapour pressure is about 1e-16 Pa in rev-vdW-DF2, 1e-21 Pa in r²SCAN+rVV10, 1e-17 Pa in optB88-vdW and 1e-4 Pa in RPBE. Near or below the simulated amounts of O*, DFT's layers rebuild the face or react, so their saturation is unsure, and a real face may go on reacting.", "rev-vdW-DF2": {"outcomes": {"50 °C": "self-limited growth", "75 to 100 °C": "self-limited growth, with solid C favoured", "125 to 650 °C": "self-limited growth"}, "°C": [100, 150, 200, 250, 300, 350, 400], "Rh in a cycle": [0.17, 3.1, 3.1, 2.4, 1.9, 1.8, 1.7], "Rh from the precursor alone, with no sink for its carbon": [0, 0, 0, 0, 0, 0, 0], "Rh from the precursor alone, if its residues can form solids, and its carbon graphite, with no barrier": [0, 0.022, 0.022, 0, 4.9, 4.5, 9.4], "still_changing_in_the_last_cycle": "100 °C", "C left in broken ligands by its first dose": [13, 17, 17, 16, 14, 14, 14]}, "r²SCAN+rVV10": {"outcomes": {"50 to 650 °C": "self-limited growth"}, "°C": [100, 150, 200, 250, 300, 350, 400], "Rh in a cycle": [2.1, 4.3, 3.1, 2.4, 2.1, 1.9, 1.8], "Rh from the precursor alone, with no sink for its carbon": [0, 0, 0, 0, 0, 0, 0], "Rh from the precursor alone, if its residues can form solids, and its carbon graphite, with no barrier": [0, 0, 0, 0, 0, 3.8, 5.1], "still_changing_in_the_last_cycle": "100 °C", "C left in broken ligands by its first dose": [14, 17, 16, 16, 15, 14, 14]}, "optB88-vdW": {"outcomes": {"50 °C": "self-limited growth", "75 to 100 °C": "no growth of Rh, with solid C favoured", "125 °C": "self-limited growth, with solid C favoured", "150 to 650 °C": "self-limited growth"}, "°C": [100, 150, 200, 250, 300, 350, 400], "Rh in a cycle": [0.016, 3.6, 3.3, 2.7, 2.2, 1.9, 1.8], "Rh from the precursor alone, with no sink for its carbon": [0, 0, 0, 0, 0, 0, 0], "Rh from the precursor alone, if its residues can form solids, and its carbon graphite, with no barrier": [0, 0, 0.72, 3.0, 4.2, 4.9, 14], "earlier_cycles_that_did_grow_where_the_last_doesn't,_if_ten_or_more": {"75 °C": 16, "100 °C": 10}, "C left in broken ligands by its first dose": [7.3, 17, 17, 16, 16, 15, 14]}, "RPBE": {"outcomes": {"50 to 100 °C": "no growth of Rh", "125 to 375 °C": "self-limited growth", "400 to 650 °C": "etching"}, "°C": [100, 150, 200, 250, 300, 350, 400], "Rh in a cycle": [0.041, 0.5, 1.0, 1.1, 0.92, 0.73, -1.4], "Rh from the precursor alone, with no sink for its carbon": [0.013, 0, 0, 0, 0, 0, 0], "Rh from the precursor alone, if its residues can form solids, and its carbon graphite, with no barrier": [0.007, 0.0064, 0.4, 1.1, 0.86, 0.62, 0.47], "C left in broken ligands by its first dose": [9.1, 12, 11, 9.7, 7.9, 6.9, 6.8], "at_100_°C_where_the_cycles_give_no_growth": {"left_on_each_nm2": {"CCHCHC*": 2.4, "CHCCCH*": 0.15, "CHC*": 0.079, "C*": 0.067}, "most_limiting_step": "CHCHCHC* → CHCHCH* + C*, in the dose and purge of H2. Its barrier on the bare face is 0.77 eV. Made ten times faster both ways, it raises the growth a few cycles later from 0.041 to 0.25, the most of 50 tried that pile up no residue. Over the last 20 of 200 more cycles the mean growth is 0.2 with that haste, and 0.041 without."}}, "rev-vdW-DF2, if every adsorbate crowds every other": {"50 to 125 °C": "no growth of Rh, with solid C favoured", "150 to 200 °C": "self-limited growth, with solid C favoured", "225 to 650 °C": "self-limited growth"}}, "one_simulated_cycle": {"about": "Cycle 3 of rev-vdW-DF2's simulation at 250 °C, on each nm². Only the largest amounts are given.", "doses": [{"dose": "Rh(CH2CHCHCH2)Cp", "gases_given_off_less_taken_up": {"H2(g)": 4.8, "Rh(CH2CHCHCH2)Cp(g)": -2.4, "CH2CHCHCH2(g)": 1.5, "CpH(g)": 0.038, "CHCCCH(g)": 0.028, "CH2CHCCH(g)": 0.0064, "C2H2(g)": 0.0062}, "left_after_its_purge": {"C*": 2.0, "CHC*": 1.8, "CCHCHCHC*": 1.1, "CHCHCCHC*": 0.79}}, {"dose": "O2", "gases_given_off_less_taken_up": {"O2(g)": -22, "CO2(g)": 16, "H2O(g)": 3.9, "CH2CO(g)": 0.0054}, "left_after_its_purge": {"O*": 10}}, {"dose": "H2", "gases_given_off_less_taken_up": {"H2(g)": -10, "H2O(g)": 10}, "left_after_its_purge": {}}]}, "simulated_window_up_to_400_°C": {"rev-vdW-DF2": "50 and 125 to 400 °C", "r²SCAN+rVV10": "50 to 400 °C", "optB88-vdW": "50 and 150 to 400 °C", "RPBE": "125 to 375 °C", "agreement": "All have one, and share 150 to 375 °C.", "rev-vdW-DF2, if every adsorbate crowds every other": "225 to 400 °C", "what the precursor's own deposition leaves of each window if its carbon can also become graphite with no barrier": {"rev-vdW-DF2": "50 and 125 to 250 °C", "r²SCAN+rVV10": "50 to 325 °C", "optB88-vdW": "50 and 150 to 200 °C", "RPBE": "125 to 175 °C"}, "caveat": "Within rev-vdW-DF2's window, a long dose of the precursor by itself favours solid C. It might go on decomposing on that solid, which the model can't show, so a real window may end far lower.", "solids_within_a_cycle": "At 250 °C rev-vdW-DF2 favours solid C after Rh(CH2CHCHCH2)Cp, by 0.95 eV an atom; and RhO2 after O2, by 0.48 eV an atom. The model keeps such atoms on top, for another dose to remove, so a real film may be less pure, or that solid.", "self-limited growth, without the window's other conditions": {"rev-vdW-DF2": "50 to 400 °C", "r²SCAN+rVV10": "50 to 400 °C", "optB88-vdW": "50 and 125 to 400 °C", "RPBE": "125 to 375 °C"}}}